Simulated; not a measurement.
{"formula": "Pd2Pt6Sn", "space_group": "P4_2/mnm", "property": "band gap", "method": {"name": "HSE06, without phonons or spin–orbit coupling", "program": "dft", "known_error": "In our tests HSE06 closed several narrow gaps, of up to 0.3 eV, and an optical one of 0.75 eV. A zero can also be false where the real crystal has a lower symmetry."}, "values": {"band_gap_eV": 0.0, "band_gap_with_spin_orbit_eV": null}, "structure": {"cell": {"a": 8.42, "c": 3.953}, "sites": [["Pd", "4f", 0.3368, 0.3368, 0], ["Pt", "4g", 0.3305, 0.6695, 0], ["Pt", "8i", 0.0044, 0.3341, 0], ["Sn", "2a", 0, 0, 0]], "relaxed_in": "r²SCAN", "starting_structure": "a calculated one from the Alexandria database"}, "ground_state": {"method": "r²SCAN", "program": "dft", "energy_above_hull_meV_per_atom": 0, "band_gap_eV": 0.0, "band_gap_with_spin_orbit_eV": 0.0, "magnetic_order": "none"}, "notes_on_the_results": {"notes": ["HSE06 with spin–orbit coupling wasn't run, since so plain a metal would have no gap with it either."]}, "run_times": {"this_property": ["HSE06 single point with band energies (18 atoms, 64 k-points, bands at 7 k-points): 1.8 min on 16 vCPUs (Intel Xeon)."]}}